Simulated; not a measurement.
{"series": "Wet etching by HF, with 4 further water molecules: MH–H with two M′H₃ groups", "what_changes": "the elements M and M′", "about": "These values are gathered from the members' own records, and the series may have further members that aren't given here. A pair of members is compared in the methods that have both. The methods disagree on it if two put it in opposite orders, each by more than any stated margin, and it's otherwise too close to tell if one is within that margin. Signs are counted likewise. A percentage is null where the mean size is within the margin. Agreement between methods doesn't show that they're right.", "quantities": [{"quantity": "the free-energy barrier at 25 °C, in kJ/mol, as the largest rise from the separate reactants, their complex or an intermediate", "methods_and_checks": ["Each cluster is a free molecule, whose name gives the bond that breaks after a dash, or as atoms 1 and 2 of its SMILES, and one step's rate isn't a film's etch rate. The functionals' values are def2-TZVPD single points by PySCF 2.15.1, in SMD water unless another continuum is named, on B3LYP-D4's structures, which a learned potential proposed, and with B3LYP-D4's vibrations. Any CCSD(T) is Psi4 1.11's DLPNO, with MP2's correction to the basis limit and ωB97M-V's solvation. The separate reactants are the cluster alone, and the etchant with its waters, each at 1 mol/L but for water, which is pure. Every method's barrier is along the path whose top is the lowest found by ωB97M-V, though it may start from a minimum beside that path, and every method's highest free energy is on that same path, which needn't be the lowest by the other methods. These calculations missed their check against measurements. ωB97M-V's barriers are 13 kJ/mol (17%) off on average for molecules in water, and order 49 of 53 clearly different pairs rightly, but its differences are about as far off as the measured ones are large. Against films' etch rates it's 27 kJ/mol (30%) off for Si, Ge and their compounds, and 44 (54%) too low for metals' oxides. It orders only 24 of 35 clear pairs of films rightly, and wrongly makes nitride faster than silica in dilute HF, and Ge slower than Si in H₂O₂."], "members": [{"member": "SiH(SiH₃)₂–H", "note": "Associative.", "ωB97M-V": 87.4, "PBE0-D3(BJ)": 83.0, "r²SCAN-D4": 76.0, "LC-ωPBE-D3(BJ)": 89.4, "CCSD(T)": 101.5, "ωB97M-V in C-PCM": 96.3}, {"member": "GeH(GeH₃)₂–H", "note": "Direct.", "ωB97M-V": 142.8, "PBE0-D3(BJ)": 138.7, "r²SCAN-D4": 125.8, "LC-ωPBE-D3(BJ)": 145.5, "ωB97M-V in C-PCM": 156.9}], "agreement": {"margin": 4.0, "all methods": {"on_each_member's_sign": {"agree": 2, "disagree": 0}, "on_each_pair's_order": {"agree": 1, "disagree": 0}}, "PBE0-D3(BJ) against ωB97M-V": {"on_each_member's_sign": {"agree": 2, "disagree": 0}, "on_each_pair's_order": {"agree": 1, "disagree": 0}, "mean_difference": -4.25, "mean_absolute_difference_as_percent_of_the_mean_size": 3.7, "mean_absolute_difference_in_changes_between_members_as_percent_of_their_mean_size": 0.5}, "r²SCAN-D4 against ωB97M-V": {"on_each_member's_sign": {"agree": 2, "disagree": 0}, "on_each_pair's_order": {"agree": 1, "disagree": 0}, "mean_difference": -14.2, "mean_absolute_difference_as_percent_of_the_mean_size": 12.3, "mean_absolute_difference_in_changes_between_members_as_percent_of_their_mean_size": 10.1}, "LC-ωPBE-D3(BJ) against ωB97M-V": {"on_each_member's_sign": {"agree": 2, "disagree": 0}, "on_each_pair's_order": {"agree": 1, "disagree": 0}, "mean_difference": 2.35, "mean_absolute_difference_as_percent_of_the_mean_size": 2.0, "mean_absolute_difference_in_changes_between_members_as_percent_of_their_mean_size": 1.3}, "ωB97M-V in C-PCM against ωB97M-V": {"on_each_member's_sign": {"agree": 2, "disagree": 0}, "on_each_pair's_order": {"agree": 1, "disagree": 0}, "mean_difference": 11.5, "mean_absolute_difference_as_percent_of_the_mean_size": 10.0, "mean_absolute_difference_in_changes_between_members_as_percent_of_their_mean_size": 9.4}}}, {"quantity": "the path's highest free energy above the separate reactants at 25 °C, in kJ/mol", "methods_and_checks": ["Each cluster is a free molecule, whose name gives the bond that breaks after a dash, or as atoms 1 and 2 of its SMILES, and one step's rate isn't a film's etch rate. The functionals' values are def2-TZVPD single points by PySCF 2.15.1, in SMD water unless another continuum is named, on B3LYP-D4's structures, which a learned potential proposed, and with B3LYP-D4's vibrations. Any CCSD(T) is Psi4 1.11's DLPNO, with MP2's correction to the basis limit and ωB97M-V's solvation. The separate reactants are the cluster alone, and the etchant with its waters, each at 1 mol/L but for water, which is pure. Every method's barrier is along the path whose top is the lowest found by ωB97M-V, though it may start from a minimum beside that path, and every method's highest free energy is on that same path, which needn't be the lowest by the other methods. These calculations missed their check against measurements. ωB97M-V's barriers are 13 kJ/mol (17%) off on average for molecules in water, and order 49 of 53 clearly different pairs rightly, but its differences are about as far off as the measured ones are large. Against films' etch rates it's 27 kJ/mol (30%) off for Si, Ge and their compounds, and 44 (54%) too low for metals' oxides. It orders only 24 of 35 clear pairs of films rightly, and wrongly makes nitride faster than silica in dilute HF, and Ge slower than Si in H₂O₂."], "members": [{"member": "SiH(SiH₃)₂–H", "ωB97M-V": 87.4, "PBE0-D3(BJ)": 83.0, "r²SCAN-D4": 76.0, "LC-ωPBE-D3(BJ)": 89.4, "CCSD(T)": 101.5, "ωB97M-V in C-PCM": 96.3}, {"member": "GeH(GeH₃)₂–H", "ωB97M-V": 142.8, "PBE0-D3(BJ)": 138.7, "r²SCAN-D4": 125.8, "LC-ωPBE-D3(BJ)": 145.5, "ωB97M-V in C-PCM": 156.9}], "agreement": {"margin": 4.0, "all methods": {"on_each_member's_sign": {"agree": 2, "disagree": 0}, "on_each_pair's_order": {"agree": 1, "disagree": 0}}, "PBE0-D3(BJ) against ωB97M-V": {"on_each_member's_sign": {"agree": 2, "disagree": 0}, "on_each_pair's_order": {"agree": 1, "disagree": 0}, "mean_difference": -4.25, "mean_absolute_difference_as_percent_of_the_mean_size": 3.7, "mean_absolute_difference_in_changes_between_members_as_percent_of_their_mean_size": 0.5}, "r²SCAN-D4 against ωB97M-V": {"on_each_member's_sign": {"agree": 2, "disagree": 0}, "on_each_pair's_order": {"agree": 1, "disagree": 0}, "mean_difference": -14.2, "mean_absolute_difference_as_percent_of_the_mean_size": 12.3, "mean_absolute_difference_in_changes_between_members_as_percent_of_their_mean_size": 10.1}, "LC-ωPBE-D3(BJ) against ωB97M-V": {"on_each_member's_sign": {"agree": 2, "disagree": 0}, "on_each_pair's_order": {"agree": 1, "disagree": 0}, "mean_difference": 2.35, "mean_absolute_difference_as_percent_of_the_mean_size": 2.0, "mean_absolute_difference_in_changes_between_members_as_percent_of_their_mean_size": 1.3}, "ωB97M-V in C-PCM against ωB97M-V": {"on_each_member's_sign": {"agree": 2, "disagree": 0}, "on_each_pair's_order": {"agree": 1, "disagree": 0}, "mean_difference": 11.5, "mean_absolute_difference_as_percent_of_the_mean_size": 10.0, "mean_absolute_difference_in_changes_between_members_as_percent_of_their_mean_size": 9.4}}}, {"quantity": "the free energy of the whole reaction with the neutral reagent, between separate molecules with no explicit water at 25 °C, in kJ/mol", "methods_and_checks": ["Each cluster is a free molecule, whose name gives the bond that breaks after a dash, or as atoms 1 and 2 of its SMILES, and one step's rate isn't a film's etch rate. The functionals' values are def2-TZVPD single points by PySCF 2.15.1, in SMD water unless another continuum is named, on B3LYP-D4's structures, which a learned potential proposed, and with B3LYP-D4's vibrations. Any CCSD(T) is Psi4 1.11's DLPNO, with MP2's correction to the basis limit and ωB97M-V's solvation. The separate reactants are the cluster alone, and the etchant with its waters, each at 1 mol/L but for water, which is pure.", "Against eight measured equilibria, ωB97M-V's net reactions are 28 kJ/mol (109%) too favourable for the four in which HF replaces a borate's OH, and 6 (47%) off on average for the rest.", "Against the NBS tables (Wagman et al., J. Phys. Chem. Ref. Data 11, Suppl. 2, 1982), ωB97M-V in SMD hydrates a lone HF 14 kJ/mol (43%) too weakly, and a water 4 kJ/mol (16%) too strongly, which by itself makes the side with HF too high."], "members": [{"member": "SiH(SiH₃)₂–H", "ωB97M-V": -73.3, "PBE0-D3(BJ)": -63.7, "r²SCAN-D4": -78.0, "LC-ωPBE-D3(BJ)": -67.9, "CCSD(T)": -70.8, "ωB97M-V in C-PCM": -77.9}, {"member": "GeH(GeH₃)₂–H", "ωB97M-V": -27.2, "PBE0-D3(BJ)": -18.7, "r²SCAN-D4": -31.8, "LC-ωPBE-D3(BJ)": -21.8, "CCSD(T)": -19.0, "ωB97M-V in C-PCM": -24.4}], "agreement": {"margin": 4.0, "all methods": {"on_each_member's_sign": {"agree": 2, "disagree": 0}, "on_each_pair's_order": {"agree": 1, "disagree": 0}}, "PBE0-D3(BJ) against ωB97M-V": {"on_each_member's_sign": {"agree": 2, "disagree": 0}, "on_each_pair's_order": {"agree": 1, "disagree": 0}, "mean_difference": 9.05, "mean_absolute_difference_as_percent_of_the_mean_size": 18.0, "mean_absolute_difference_in_changes_between_members_as_percent_of_their_mean_size": 2.4}, "r²SCAN-D4 against ωB97M-V": {"on_each_member's_sign": {"agree": 2, "disagree": 0}, "on_each_pair's_order": {"agree": 1, "disagree": 0}, "mean_difference": -4.65, "mean_absolute_difference_as_percent_of_the_mean_size": 9.3, "mean_absolute_difference_in_changes_between_members_as_percent_of_their_mean_size": 0.2}, "LC-ωPBE-D3(BJ) against ωB97M-V": {"on_each_member's_sign": {"agree": 2, "disagree": 0}, "on_each_pair's_order": {"agree": 1, "disagree": 0}, "mean_difference": 5.4, "mean_absolute_difference_as_percent_of_the_mean_size": 10.7, "mean_absolute_difference_in_changes_between_members_as_percent_of_their_mean_size": 0.0}, "CCSD(T) against ωB97M-V": {"on_each_member's_sign": {"agree": 2, "disagree": 0}, "on_each_pair's_order": {"agree": 1, "disagree": 0}, "mean_difference": 5.35, "mean_absolute_difference_as_percent_of_the_mean_size": 10.6, "mean_absolute_difference_in_changes_between_members_as_percent_of_their_mean_size": 12.4}, "ωB97M-V in C-PCM against ωB97M-V": {"on_each_member's_sign": {"agree": 2, "disagree": 0}, "on_each_pair's_order": {"agree": 1, "disagree": 0}, "mean_difference": -0.9, "mean_absolute_difference_as_percent_of_the_mean_size": 7.4, "mean_absolute_difference_in_changes_between_members_as_percent_of_their_mean_size": 16.1}}}]}